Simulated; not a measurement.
{"formula": "C11H8FN3O", "space_group": "Pc", "property": "electric field gradients and quadrupole couplings", "method": {"name": "r²SCAN+rVV10", "program": "dft", "known_error": "In our tests on 74 crystals, 83 quadrupole couplings of various elements lay typically 10% from the measured ones, and within 25% four times in five, though small ones can be far off."}, "notes": ["The gradients are for atoms at rest. Vzz is the tensor's principal value of largest size. A coupling is the size of eQVzz/h, for the isotope's tabulated quadrupole moment Q (Stone, IAEA, INDC(NDS)-0833, 2021). A site's number counts its element's sites in the structure's order.", "Our tests had no ²H, and no ¹⁴N in a molecule. Where water or a CH₃, NH₃ or NH₄ group turns, a measured coupling is an average, and can be far smaller.", "The remaining notes are on the crystal's structure and ground state.", "In a crystal of molecules, the gap in r²SCAN+rVV10 was typically 35 to 45% narrower than by G₀W₀ in our tests."], "caution": "Some of these results are doubtful; see the notes after them.", "values": {"sites": {"C1": {"Vzz_1e21_V_per_m2": 3.0, "asymmetry": 0.54}, "C2": {"Vzz_1e21_V_per_m2": 2.45, "asymmetry": 0.56}, "C3": {"Vzz_1e21_V_per_m2": 3.4, "asymmetry": 0.59}, "C4": {"Vzz_1e21_V_per_m2": 3.19, "asymmetry": 0.63}, "C5": {"Vzz_1e21_V_per_m2": 3.37, "asymmetry": 0.54}, "C6": {"Vzz_1e21_V_per_m2": 2.06, "asymmetry": 0.24}, "C7": {"Vzz_1e21_V_per_m2": -4.55, "asymmetry": 0.91}, "C8": {"Vzz_1e21_V_per_m2": 3.12, "asymmetry": 0.07}, "C9": {"Vzz_1e21_V_per_m2": 1.87, "asymmetry": 0.38}, "C10": {"Vzz_1e21_V_per_m2": 2.22, "asymmetry": 0.33}, "C11": {"Vzz_1e21_V_per_m2": -2.98, "asymmetry": 0.03}, "H1": {"Vzz_1e21_V_per_m2": 2.75, "asymmetry": 0.06, "isotope": "2H", "quadrupole_coupling_size_MHz": 0.19, "highest_NQR_line_MHz": 0.146}, "H2": {"Vzz_1e21_V_per_m2": 2.72, "asymmetry": 0.08, "isotope": "2H", "quadrupole_coupling_size_MHz": 0.188, "highest_NQR_line_MHz": 0.145}, "H3": {"Vzz_1e21_V_per_m2": 2.79, "asymmetry": 0.07, "isotope": "2H", "quadrupole_coupling_size_MHz": 0.193, "highest_NQR_line_MHz": 0.148}, "H4": {"Vzz_1e21_V_per_m2": 2.81, "asymmetry": 0.08, "isotope": "2H", "quadrupole_coupling_size_MHz": 0.194, "highest_NQR_line_MHz": 0.149}, "H5": {"Vzz_1e21_V_per_m2": 2.94, "asymmetry": 0.06, "isotope": "2H", "quadrupole_coupling_size_MHz": 0.203, "highest_NQR_line_MHz": 0.155}, "H6": {"Vzz_1e21_V_per_m2": 2.89, "asymmetry": 0.07, "isotope": "2H", "quadrupole_coupling_size_MHz": 0.2, "highest_NQR_line_MHz": 0.153}, "H7": {"Vzz_1e21_V_per_m2": 2.8, "asymmetry": 0.09, "isotope": "2H", "quadrupole_coupling_size_MHz": 0.193, "highest_NQR_line_MHz": 0.149}, "H8": {"Vzz_1e21_V_per_m2": 3.24, "asymmetry": 0.17, "isotope": "2H", "quadrupole_coupling_size_MHz": 0.224, "highest_NQR_line_MHz": 0.178}, "O": {"Vzz_1e21_V_per_m2": -15.5, "asymmetry": 0.2, "isotope": "17O", "quadrupole_coupling_size_MHz": 9.57, "highest_NQR_line_MHz": 2.85}, "N1": {"Vzz_1e21_V_per_m2": -10.4, "asymmetry": 0.46, "Vzz_axis": "at 58° to its shortest bond (to C)", "isotope": "14N", "quadrupole_coupling_size_MHz": 5.13, "highest_NQR_line_MHz": 4.44}, "N2": {"Vzz_1e21_V_per_m2": -10.5, "asymmetry": 0.49, "Vzz_axis": "at 58° to its shortest bond (to C)", "isotope": "14N", "quadrupole_coupling_size_MHz": 5.21, "highest_NQR_line_MHz": 4.54}, "N3": {"Vzz_1e21_V_per_m2": -6.54, "asymmetry": 0.38, "Vzz_axis": "at 89° to the line to its nearest atom, an H", "isotope": "14N", "quadrupole_coupling_size_MHz": 3.23, "highest_NQR_line_MHz": 2.73}, "F": {"Vzz_1e21_V_per_m2": 26.9, "asymmetry": 0.17}}}, "structure": {"cell": {"a": 11.673, "b": 3.68, "c": 10.72, "beta": 100.8}, "sites": [["C", "2a", 0, -0.0012, 0], ["C", "2a", 0.1212, 0.1314, 0.4982], ["C", "2a", 0.1854, 0.2931, 0.6068], ["C", "2a", 0.273, 0.2078, 0.3959], ["C", "2a", 0.3372, 0.3691, 0.5045], ["C", "2a", 0.5842, 0.3433, 0.7701], ["C", "2a", 0.6256, 0.1639, 0.8823], ["C", "2a", 0.6663, 0.4551, 0.6994], ["C", "2a", 0.7418, 0.0922, 0.9285], ["C", "2a", 0.7839, 0.3851, 0.7398], ["C", "2a", 0.8219, 0.1998, 0.8539], ["H", "2a", 0.148, 0.3234, 0.6915], ["H", "2a", 0.3097, 0.1771, 0.3105], ["H", "2a", 0.4252, 0.4646, 0.5058], ["H", "2a", 0.4916, 0.3943, 0.7403], ["H", "2a", 0.6378, 0.3976, 0.112], ["H", "2a", 0.7681, 0.0544, 0.5163], ["H", "2a", 0.847, 0.4742, 0.6838], ["H", "2a", 0.9844, 0.0959, 0.8117], ["O", "2a", 0.962, 0.0013, 0.0995], ["N", "2a", 0.1647, 0.0907, 0.3923], ["N", "2a", 0.2936, 0.4137, 0.6099], ["N", "2a", 0.9404, 0.1079, 0.8853], ["F", "2a", 0.5466, 0.0443, 0.9516]], "relaxed_in": "r²SCAN+rVV10", "starting_structure": "a measured one from the Crystallography Open Database"}, "ground_state": {"method": "r²SCAN+rVV10", "program": "dft", "energy_above_hull_meV_per_atom": 279, "magnetic_order": "none"}, "notes_on_the_results": {"notes": ["By Löwdin's projections, N1's p orbital along the axis of Vzz holds 1.62 electrons, and the two across it 1.12 each on average; N2's p orbital along the axis of Vzz holds 1.62 electrons, and the two across it 1.12 each on average; N3's p orbital along the axis of Vzz holds 1.57 electrons, and the two across it 1.25 each on average. These counts move charge from anions to cations, so they compare only between sites with like neighbours, and to about 0.03 electron. In our tests such counts followed large changes of a gradient, but not always those of about 10%.", "Where the asymmetry is near 1, Vzz's sign and axis say little.", "The remaining notes are on the crystal's structure and ground state.", "Its volume ends 5% smaller than in the measured structure from which it began. The calculation leaves out thermal and zero-point expansion."]}, "run_times": {"this_property": ["r²SCAN+rVV10 single point with electric field gradients (48 atoms, 90 k-points): 18 s on 16 vCPUs (AMD EPYC).", "r²SCAN+rVV10 single point (48 atoms, 90 k-points): 42 s on 16 vCPUs (Intel Xeon).", "Together these used 16 vCPU-minutes."]}}